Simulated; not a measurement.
{"formula": "K2SnF6·H2O", "space_group": "Fddd", "property": "electric field gradients and quadrupole couplings", "method": {"name": "r²SCAN", "program": "dft", "known_error": "In our tests on 74 crystals, 83 quadrupole couplings of various elements lay typically 10% from the measured ones, and within 25% four times in five, though small ones can be far off."}, "notes": ["The gradients are for atoms at rest. Vzz is the tensor's principal value of largest size. A coupling is the size of eQVzz/h, for the isotope's tabulated quadrupole moment Q (Stone, IAEA, INDC(NDS)-0833, 2021). A site's number counts its element's sites in the structure's order.", "Spin–orbit coupling is left out, which can move the gradients at and beside Sn. In our tests it moved some heavy elements' by next to nothing, and Bi's in Bi₂Se₃ by over half.", "Our tests had no ²H. Where water or a CH₃, NH₃ or NH₄ group turns, a measured coupling is an average, and can be far smaller.", "The remaining notes are on the crystal's structure and ground state.", "A real form can lie above another if it is made at high pressure or temperature. DFT can also misrank two forms, as r²SCAN puts rutile above anatase, and hcp Co above bcc.", "The gap of a halide in r²SCAN is typically 25 to 35% too narrow, by our tests."], "caution": "Some of these results are doubtful; see the notes after them.", "values": {"sites": {"K1": {"Vzz_1e21_V_per_m2": -0.4, "asymmetry": 0.12, "Vzz_axis": "at 35° to its shortest bond (to F)", "isotope": "39K", "quadrupole_coupling_size_MHz": 0.581, "highest_NQR_line_MHz": 0.291}, "K2": {"Vzz_1e21_V_per_m2": 0.96, "asymmetry": 0.68, "Vzz_axis": "along c", "isotope": "39K", "quadrupole_coupling_size_MHz": 1.4, "highest_NQR_line_MHz": 0.754}, "Sn": {"Vzz_1e21_V_per_m2": 4.32, "asymmetry": 0.36}, "O": {"Vzz_1e21_V_per_m2": -16.1, "asymmetry": 0.83, "isotope": "17O", "quadrupole_coupling_size_MHz": 9.94, "highest_NQR_line_MHz": 2.7}, "H": {"Vzz_1e21_V_per_m2": 4.33, "asymmetry": 0.13, "isotope": "2H", "quadrupole_coupling_size_MHz": 0.299, "highest_NQR_line_MHz": 0.234}, "F1": {"Vzz_1e21_V_per_m2": 10.7, "asymmetry": 0.17}, "F2": {"Vzz_1e21_V_per_m2": 10.6, "asymmetry": 0.1}, "F3": {"Vzz_1e21_V_per_m2": 10.4, "asymmetry": 0.02}}}, "structure": {"origin_choice": 2, "cell": {"a": 12.348, "b": 13.267, "c": 17.606}, "sites": [["K", "16e", 0.3425, 0.125, 0.125], ["K", "16g", 0.125, 0.125, 0.4989], ["Sn", "16f", 0.125, 0.4053, 0.125], ["O", "16g", 0.125, 0.125, 0.0273], ["H", "32h", 0.12, 0.0668, 0.0599], ["F", "32h", 0.0166, 0.296, 0.1267], ["F", "32h", 0.0158, 0.0125, 0.6368], ["F", "32h", 0.0983, 0.3358, 0.7357]], "relaxed_in": "r²SCAN", "starting_structure": "a calculated one from the Materials Project"}, "ground_state": {"method": "r²SCAN", "program": "dft", "energy_above_hull_meV_per_atom": 42, "magnetic_order": "none"}, "notes_on_the_results": {"notes": ["Where the asymmetry is near 1, Vzz's sign and axis say little.", "The remaining notes are on the crystal's structure and ground state.", "Another structure of this formula, one from the Materials Project in space group C2/c, lies 34 meV per atom below the crystal."]}, "run_times": {"this_property": ["r²SCAN single point with electric field gradients (48 atoms, 4×4×4 k-mesh): 19 s on 16 vCPUs (AMD EPYC)."]}}